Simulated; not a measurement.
{"formula": "C8H16Br4S4Sn", "space_group": "Cmcm", "property": "relaxed structure and formation energy", "method": {"name": "r²SCAN+rVV10", "program": "dft", "known_error": "On molecular and organic crystals with hydrogen in our tests, none with a Hubbard U, it put 14 formation energies 0.1 eV per atom below their measured enthalpies, and made volumes 5% too small, on average. Its competing phases and elements may have used one too. Put on one zero, their energies agreed within 0.13 meV per atom in nine of ten, but about one magnetic run in fifty ended in another state."}, "notes": ["The values with spin–orbit coupling rest on a further run, with no atom moved. All the others leave it out.", "The hull is built from a list of measured and predicted phases of these elements, in the same method. Most of those were relaxed by a learned potential and then loosely by DFT, which in a few left the potential's cell as it was.", "The formation energy leaves out zero-point energy, which matters with so much hydrogen.", "An organic compound can lie far above the hull and still keep, since its bonds change only over high barriers.", "The groups are judged by their atoms' distances, and leave out bonds to metals.", "A label such as C1 counts that element's sites, in the structure's order.", "Our list of phases has no other structure of this formula, so none was compared.", "The gap in r²SCAN+rVV10 is typically 20 to 30% too narrow, by our tests."], "values": {"formation_energy_eV_per_atom": -0.223, "energy_above_hull_meV_per_atom": 46, "cohesive_energy_eV_per_atom": 3.88, "band_gap_eV": 1.64, "gap_is_direct": false, "least_direct_gap_eV": 1.69, "density_g_per_cm3": 2.67, "volume_Å3_per_atom": 12.78, "magnetic_order": "none", "formation_energy_with_spin_orbit_eV_per_atom": -0.222, "band_gap_with_spin_orbit_eV": 1.65, "least_direct_gap_with_spin_orbit_eV": 1.7, "covalent_groups_of_non_metals_per_formula_unit": {"C8H16S4": 1}, "dimensions_of_bonding": 1, "is_polar": false, "nearest_neighbours_Å": {"C–H": 1.09, "C–S": 1.82, "Sn–Br": 2.57}, "neighbours": {"Sn": "4 Br (2 at 2.57 and 2 at 2.59 Å) and 2 S at 2.77 Å", "C1 and C2": "2 H at 1.09 Å (107 to 109° apart), 1 C at 1.52 Å and 1 S at 1.82 Å (C–C–S 111 to 113°)", "H1, H2, H3 and H4": "1 C at 1.09 Å", "S1": "2 C at 1.82 Å (98° apart)", "S2": "2 C at 1.82 Å (100° apart) and 1 Sn at 2.77 Å", "Br1 and Br2": "1 Sn at 2.57 to 2.59 Å"}, "lowest_mixture_of_other_formulas": [{"formula": "CH4", "space_group": "I-43m", "share_of_atoms": 0.606, "formation_energy_eV_per_atom": -0.258, "structure_is_from": "the Materials Project"}, {"formula": "SnBr4", "space_group": "P2_1/c", "share_of_atoms": 0.151, "formation_energy_eV_per_atom": -0.744, "structure_is_from": "the Materials Project"}, {"formula": "C", "share_of_atoms": 0.121}, {"formula": "S", "share_of_atoms": 0.121}], "energy_above_that_mixture_meV_per_atom": 46}, "structure": {"cell": {"a": 10.409, "b": 8.248, "c": 19.644}, "sites": [["Sn", "4c", 0, 0.1783, 0.25], ["C", "16h", 0.134, 0.4029, 0.1046], ["C", "16h", 0.1769, 0.4467, 0.566], ["H", "16h", 0.0982, 0.3798, 0.5425], ["H", "16h", 0.1055, 0.3036, 0.0711], ["H", "16h", 0.2125, 0.3623, 0.1371], ["H", "16h", 0.2248, 0.3642, 0.6009], ["S", "8e", 0.2085, 0, 0], ["S", "8f", 0, 0.4414, 0.162], ["Br", "8f", 0, 0.017, 0.648], ["Br", "8g", 0.2484, 0.1958, 0.25]], "relaxed_in": "r²SCAN+rVV10", "before_relaxation": {"source": "a measured one from the Crystallography Open Database", "space_group": "Cmcm", "cell": {"a": 10.514, "b": 8.331, "c": 19.664}, "sites": [["Sn", "4c", 0, 0.1762, 0.25], ["C", "16h", 0.1333, 0.4001, 0.1045], ["C", "16h", 0.1756, 0.4504, 0.5663], ["H", "16h", 0.1005, 0.3973, 0.546], ["H", "16h", 0.1083, 0.3169, 0.0711], ["H", "16h", 0.2061, 0.3579, 0.1309], ["H", "16h", 0.2153, 0.3742, 0.5986], ["S", "8e", 0.2118, 0, 0], ["S", "8f", 0, 0.4363, 0.1623], ["Br", "8f", 0, 0.0155, 0.6495], ["Br", "8g", 0.2426, 0.1992, 0.25]]}}, "measured": ["Measured at 120 K: a = 10.514 Å, b = 8.331 Å and c = 19.664 Å (Levason et al., New Journal of Chemistry, 2003; COD 7050665). The relaxed volume is 2.1% smaller. In the measured cell, the relaxed fractional coordinates put every atom but H within 0.07 Å of its measured place, and every H within 0.17 Å. A measured place of H is often rough, above all where it was found with X-rays, which hardly see H and put it too near the atom that it is bonded to."], "notes_on_the_results": {"notes": ["DFT reaches this structure both by itself and after a learned potential has taken the relaxation's first steps. No distortion of lower symmetry was looked for, except any that an order of spins or orbitals brings, so the crystal may be unstable against one.", "The strongest bonds, judged by their lengths, form chains, and the shortest contact between those is H–H at 2.10 Å. Between atoms other than H it is C–C at 3.57 Å.", "The formation energy is relative to grey Sn, graphite, H₂ molecules, orthorhombic S₈ and solid Br₂.", "No moments survive from a start with parallel spins.", "The band gap is indirect, from the zone-boundary point k = (1, 0, 0) to Γ. The least direct gap lies at Γ. Here k is in the reciprocal axes of the conventional cell."]}, "run_times": {"relaxation_and_ground_state": ["The learned potential PET-MAD, first guess at the structure, which DFT may not use (66 atoms): 47 s on 4 vCPUs (AMD EPYC).", "r²SCAN+rVV10 single point, 3 runs (66 atoms): from 8 s (9 k-points) to 23 s (16 k-points, spin-polarised) on 16 vCPUs (AMD EPYC), summing to 51 s.", "r²SCAN+rVV10 relaxation, 4 runs (66 atoms): from 15 s (9 k-points, 8 steps) to 42 s (16 k-points, 11 steps) on 16 vCPUs (AMD EPYC), summing to 96 s.", "r²SCAN+rVV10 single point with band energies, 2 runs (66 atoms, 16 k-points): 12 s (bands at 8 k-points) and 22 s (bands at 34 k-points) on 16 vCPUs (AMD EPYC).", "r²SCAN+rVV10+SOC single point with band energies (66 atoms, 9 k-points, bands at 9 k-points): 41 s on 16 vCPUs (AMD EPYC).", "Together these used 62 vCPU-minutes."]}}